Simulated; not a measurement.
{"formula": "La3Zn3Ge2SbO14", "space_group": "P321", "property": "dielectric response", "method": {"name": "r²SCAN perturbation theory, at 0 K", "program": "dft", "known_error": "In our tests against measurements, in r²SCAN, electronic permittivities of main-group and closed-shell compounds were typically 4% too high (65 crystals)."}, "notes": ["The indices and the reflectance, at normal incidence, hold well below the gap and above the vibrations, and the polarisability is by Clausius and Mossotti's relation. A single permittivity is a mean over directions, and the single index and the reflectance follow from the mean electronic permittivity. The principal indices are listed lowest first, and the birefringence is their spread.", "Tensors have x along a and y in the plane of a and b, and a Born tensor is that of the atom at its site's listed position, with a row for each direction of the field. An element's sites are numbered in the structure's order.", "The listed frequencies are harmonic, at Γ and transverse, with each degenerate set given once, and a negative one is imaginary. Stability away from Γ wasn't calculated.", "The values leave out spin–orbit coupling.", "The remaining notes are on the crystal's structure and ground state.", "The gap in r²SCAN is typically 20 to 30% too narrow, by our tests."], "caution": "Some of these results are doubtful; see the notes after them.", "values": {"static_permittivity": null, "electronic_permittivity": 3.73, "ionic_permittivity": null, "refractive_index": 1.93, "principal_refractive_indices": [1.928, 1.928, 1.94], "birefringence": 0.012, "reflectance_below_the_gap": 0.101, "electronic_polarisability_Å3_per_formula_unit": 35.8, "static_permittivity_tensor": null, "electronic_permittivity_tensor": [[3.72, 0, 0], [0, 3.72, 0], [0, 0, 3.76]], "born_charges_e": [{"site": "La", "mean": 4.08, "tensor": [[4.67, 0, 0], [0, 3.89, 0.36], [0, 0.06, 3.68]]}, {"site": "Zn", "mean": 2.22, "tensor": [[2.24, 0, 0], [0, 1.97, -0.14], [0, 0.02, 2.46]]}, {"site": "Ge", "mean": 3.05, "tensor": [[2.85, -0.2, 0], [0.2, 2.85, 0], [0, 0, 3.46]]}, {"site": "Sb", "mean": 4.43, "tensor": [[4.55, 0, 0], [0, 4.55, 0], [0, 0, 4.19]]}, {"site": "O1", "mean": -2.05, "tensor": [[-1.81, 0.11, 0], [-0.11, -1.81, 0], [0, 0, -2.53]]}, {"site": "O2", "mean": -2.14, "tensor": [[-1.98, 0.41, -0.48], [0.4, -2.35, -0.11], [-0.42, -0.09, -2.1]]}, {"site": "O3", "mean": -2.08, "tensor": [[-2.28, 0.09, 0.15], [-0.06, -1.98, 0.4], [0.07, 0.35, -1.98]]}], "infrared_active_frequencies_cm-1": [-57, 84, 89, 90, 105, 112, 120, 151, 152, 171, 182, 190, 214, 220, 248, 257, 273, 292, 320, 325, 353, 408, 433, 446, 455, 507, 548, 572, 580, 656, 716, 720, 749, 779], "permittivity_that_each_adds": null, "other_optical_frequencies_cm-1": [115, 149, 188, 219, 269, 470, 597, 670, 726, 782], "highest_polar_longitudinal_frequency_cm-1": 794}, "structure": {"cell": {"a": 8.328, "c": 5.238}, "sites": [["La", "3e", 0.4213, 0, 0], ["Zn", "3f", 0.7633, 0, 0.5], ["Ge", "2d", "1/3", "2/3", 0.5502], ["Sb", "1a", 0, 0, 0], ["O", "2d", "1/3", "2/3", 0.2169], ["O", "6g", 0.0837, 0.2238, 0.2192], ["O", "6g", 0.1516, 0.6811, 0.6994]], "relaxed_in": "r²SCAN", "starting_structure": "a measured one from the Crystallography Open Database"}, "ground_state": {"method": "r²SCAN", "program": "dft", "energy_above_hull_meV_per_atom": 3, "magnetic_order": "none"}, "notes_on_the_results": {"notes": ["The static permittivity is too unsure to count as a result. A vibration at Γ is imaginary, at 57i cm⁻¹, so in r²SCAN the crystal would distort, unless zero-point motion or heat holds it. The ions' response holds only at a minimum. Moving the atoms along the vibration at 57i cm⁻¹ would lower the space group to P3. From the electrons and the real vibrations alone, the static permittivity would be 16.3 in the plane of a and b and 8.99 along c, with a mean of 13.9. That leaves out a polar vibration that came out imaginary or at zero, so a real crystal's value may be far higher for a field along that vibration's dipole.", "The lowest optical vibration's kinetic energy is 72% O and 24% La, and the highest one's 93% O.", "By site, the lowest vibration's kinetic energy is 66% O3 and 24% La.", "The remaining notes are on the crystal's structure and ground state.", "The crystal's relaxation began in space group C2 with 23 atoms in the primitive cell, and ended within 0.03 Å of the higher symmetry of space group P321."]}, "run_times": {"this_property": ["r²SCAN DFPT Γ-point phonons, permittivity and Born charges with their ground state (23 atoms, 32 k-points, further k-points of its own for the field's response): 85 s on 16 vCPUs (AMD EPYC)."]}}